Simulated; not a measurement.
{"formula": "AgAlSiTe4", "space_group": "I-4", "property": "Seebeck coefficient against doping and temperature", "of": {"carriers": "holes"}, "method": {"name": "Boltzmann equation at a constant relaxation time, on r²SCAN's bands with spin–orbit coupling and without rVV10", "program": "The DFT code and BoltzTraP2 26.3.1", "known_error": "In our only tests with gaps over 1 eV in r²SCAN, on three oxides and TiCoSb, whose gaps reach 2.2 eV, it fell short of all 14 measured coefficients, typically by a third."}, "notes": ["BoltzTraP2 interpolated the bands from 200 k-points that symmetry leaves distinct, and misses further points near the edges by about 1 meV.", "Each mass is that of one parabolic band with as many holes and the same conductivity or Seebeck coefficient.", "The values without an axis are for grains of all orientations side by side.", "While one sign of carrier conducts, the coefficient depends on how the relaxation time changes with energy, and not on its length. The second set of values has scattering in proportion to the density of states, which in doped crystals missed measurements by more, nearly always falling short, and sometimes had the wrong sign.", "Doping only moves the Fermi level in the static crystal's bands, which is crude at 10²¹ per cm³. Phonon drag and polarons are left out, and whether the crystal can be so doped or so heated isn't calculated.", "The remaining notes are on the crystal's structure and ground state.", "r²SCAN+rVV10 puts Cu's and Ag's filled d levels too high, so such a compound's gap is typically 0.6 to 1.1 eV too narrow, and can close.", "With spin–orbit coupling a gap in r²SCAN+rVV10 is usually too narrow, so it needn't be nearer the real one than the gap without."], "caution": "Some of these results are doubtful; see the notes after them.", "values": {"net_doping_per_cm3": [1e+18, 1e+19, 1e+20, 1e+21], "seebeck_coefficient_microvolt_per_K": {"300 K": [417, 242, 131, 67], "600 K": [603, 409, 240, 114], "900 K": [689, 498, 309, 145]}, "seebeck_coefficient_with_scattering_by_density_of_states_microvolt_per_K": {"300 K": [295, 120, 34, 7], "600 K": [444, 251, 96, 18], "900 K": [527, 346, 165, 43]}, "seebeck_coefficient_by_axis_microvolt_per_K": {"a": {"300 K": [410, 235, 128, 68], "600 K": [598, 404, 237, 114], "900 K": [688, 496, 307, 144]}, "c": {"300 K": [438, 260, 138, 64], "600 K": [614, 419, 245, 113], "900 K": [690, 502, 312, 145]}}, "conductivity_over_relaxation_time_1e18_per_ohm_m_s": {"300 K": [0.051, 0.47, 3.7, 28], "600 K": [0.036, 0.35, 3.2, 25], "900 K": [0.027, 0.27, 2.6, 21]}, "conductivity_over_relaxation_time_by_axis_1e18_per_ohm_m_s": {"a": {"300 K": [0.056, 0.51, 3.8, 28], "600 K": [0.037, 0.37, 3.3, 25], "900 K": [0.028, 0.28, 2.7, 21]}, "c": {"300 K": [0.041, 0.39, 3.5, 28], "600 K": [0.033, 0.33, 3.1, 24], "900 K": [0.026, 0.26, 2.5, 20]}}, "undoped_seebeck_coefficient_microvolt_per_K": {"600 K": -168, "900 K": -158}, "undoped_seebeck_coefficient_with_scattering_by_density_of_states_microvolt_per_K": {"600 K": -430, "900 K": -464}, "undoped_seebeck_coefficient_by_axis_microvolt_per_K": {"a": {"600 K": -22, "900 K": -57}, "c": {"600 K": -390, "900 K": -303}}, "undoped_conductivity_over_relaxation_time_1e18_per_ohm_m_s": {"600 K": 3.6e-05, "900 K": 0.0034}, "undoped_conductivity_over_relaxation_time_by_axis_1e18_per_ohm_m_s": {"a": {"600 K": 3.3e-05, "900 K": 0.003}, "c": {"600 K": 4.3e-05, "900 K": 0.0042}}, "undoped_carriers_of_each_sign_per_cm3": {"600 K": 410000000000000.0, "900 K": 4.6e+16}, "fermi_level_below_the_valence_band_top_eV": {"300 K": [-0.05, 0.01, 0.11, 0.27], "600 K": [-0.2, -0.07, 0.06, 0.24], "900 K": [-0.38, -0.2, -0.02, 0.2]}, "conductivity_mass_in_electron_masses": {"300 K": [0.55, 0.6, 0.76, 1.0], "600 K": [0.79, 0.8, 0.87, 1.1], "900 K": [1.0, 1.0, 1.1, 1.3]}, "seebeck_mass_in_electron_masses": {"300 K": [0.55, 0.63, 1.1, 2.3], "600 K": [1.2, 1.2, 1.4, 2.1], "900 K": [1.6, 1.6, 1.7, 1.9]}, "highest_power_factor_over_relaxation_time_1e10_W_per_m_K2_s": {"300 K": 13, "600 K": 33, "900 K": 44}, "doping_at_that_power_factor_per_cm3": {"300 K": 1e+21, "600 K": 8e+20, "900 K": 8e+20}, "seebeck_coefficient_at_that_power_factor_microvolt_per_K": {"300 K": 67, "600 K": 124, "900 K": 160}, "with_a_coefficient_of_at_least_100_microvolt_per_K": {"highest_power_factor_over_relaxation_time_1e10_W_per_m_K2_s": {"300 K": 8.9}, "doping_at_that_power_factor_per_cm3": {"300 K": 3e+20}, "seebeck_coefficient_at_that_power_factor_microvolt_per_K": {"300 K": 101}}, "gap_of_these_bands_eV": 1.17}, "structure": {"cell": {"a": 6.102, "c": 11.409}, "sites": [["Ag", "2a", 0, 0, 0], ["Al", "2c", 0, 0.5, 0.25], ["Si", "2b", 0, 0, 0.5], ["Te", "8g", 0.2169, 0.2472, 0.6352]], "relaxed_in": "r²SCAN+rVV10", "starting_structure": "a calculated one, made by putting other elements into a structure from the Materials Project or the Crystallography Open Database and relaxing it with the learned potential PET-OMat"}, "ground_state": {"method": "r²SCAN+rVV10", "program": "dft", "energy_above_hull_meV_per_atom": 0, "magnetic_order": "none"}, "notes_on_the_results": {"notes": ["The bands have a gap of 1.17 eV, against a gap of 1.40 eV without spin–orbit coupling.", "Within 0.3 eV of their top, the valence bands have maxima at Γ (one valley) and at Γ (one valley, 0.11 eV lower).", "The undoped values hang on the gap, and the coefficient above all on the assumption that electrons and holes have the same relaxation time. At 600 and 900 K they hold only for a perfect crystal, since a real one's defects can outnumber so few carriers. At 600 K the coefficient can be tens of μV/K off, since the sums count no state over 18 kT from the Fermi level. At 300 K the gap is too wide for the sums to give them.", "The highest power factor is sought among the dopings of 10¹⁷ to 10²¹ per cm³ that give the coefficient the carriers' own sign, and leave the Fermi level within 0.5 eV of the gap. At 300 K it is still rising at one of those limits. At 300 K its coefficient is under 100 μV/K in size, so the carriers' own conduction of heat would leave a poor thermoelectric."]}, "run_times": {"this_property": ["r²SCAN single point, 2 runs (7 atoms): 11 s (4×4×4 k-mesh) and 13 s (200 k-points) on 4 vCPUs (AMD EPYC).", "r²SCAN single point with band energies, 2 runs (7 atoms, 4×4×4 k-mesh): 15 s (bands at 37 k-points) and 17 s (bands at 62 k-points) on 4 vCPUs (AMD EPYC).", "r²SCAN+SOC single point with band energies, 3 runs (7 atoms, 4×4×4 k-mesh): from 10 s (bands at 34 k-points) to 37 s (bands at 137 k-points) on 16 vCPUs (AMD EPYC), summing to 65 s.", "BoltzTraP2, band interpolation and Boltzmann transport (7 atoms, 16 bands, 200 irreducible k-points): 6 s on 4 vCPUs (Intel Xeon).", "BoltzTraP2, band interpolation and search for valleys (7 atoms, 16 bands, 200 irreducible k-points): 2 s on 4 vCPUs (Intel Xeon).", "Together these used 22 vCPU-minutes."]}}